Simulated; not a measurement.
{"formula": "Sc3Pt4In", "space_group": "R-3m", "property": "relaxed structure and formation energy", "method": {"name": "r²SCAN", "program": "our DFT code", "known_error": "On alloys and other crystals with few anions or none in our tests, it missed measured formation enthalpies by 0.05 eV per atom and volumes by 1.5% on average. Its competing phases and elements may have used any of our builds. Put on one zero, their energies agreed within 0.13 meV per atom in nine of ten, but about one magnetic run in fifty ended in another state."}, "notes": ["A learned potential took the relaxation's first steps, and DFT finished it. No distortion of lower symmetry was looked for, except any that an order of spins or orbitals brings, so the crystal may be unstable against one.", "The values with spin–orbit coupling rest on a further run, with no atom moved. All the others leave it out. In our tests on six compounds, our DFT code and VASP differed by 0.01 eV per atom on average in the coupling's effect on the formation energy.", "The hull is built from a list of measured and predicted phases of these elements, in the same method. Most of those were relaxed by a learned potential and then loosely by DFT, which in a few left the potential's cell as it was.", "In our tests the cohesive energies of 22 transition metals missed by 0.4 eV per atom on average, and a compound carries its elements' errors in proportion.", "The states at the Fermi level are averaged over about 0.1 eV.", "A label such as Sc1 counts that element's sites, in the structure's order.", "The formation energy is relative to hcp Sc (ferromagnetic in r²SCAN, unlike the real metal; the moments lower that metal by about 40 meV per Sc atom), fcc Pt and tetragonal In."], "values": {"formation_energy_eV_per_atom": -1.175, "energy_above_hull_meV_per_atom": 0, "cohesive_energy_eV_per_atom": 5.83, "band_gap_eV": 0.0, "states_at_fermi_level_per_eV_per_atom": 0.49, "unenhanced_sommerfeld_coefficient_mJ_per_K2_per_mol_of_atoms": 1.15, "density_g_per_cm3": 12.09, "volume_Å3_per_atom": 17.68, "magnetic_order": "none", "formation_energy_with_spin_orbit_eV_per_atom": -1.14, "band_gap_with_spin_orbit_eV": 0.0, "states_at_fermi_level_with_spin_orbit_per_eV_per_atom": 0.49, "dimensions_of_bonding": 3, "is_polar": false, "nearest_neighbours_Å": {"Sc–Pt": 2.71, "Pt–In": 2.89}, "neighbours": {"Sc1": "8 Pt (2 at 2.71 and 6 at 2.80 Å) and 6 Sc at 3.33 Å", "Sc2": "8 Pt at 2.77 to 2.94 Å, 3 In at 3.24 Å and 3 Sc at 3.33 Å", "Pt1": "5 Sc (1 at 2.71, 3 at 2.77 and 1 at 2.94 Å), 3 In at 2.89 Å and 3 Pt at 3.26 Å", "Pt2": "7 Sc (3 at 2.80, 1 at 2.82 and 3 at 2.90 Å), 1 In at 2.98 Å and 6 Pt (3 at 3.16 and 3 at 3.26 Å)", "In": "8 Pt (6 at 2.89 and 2 at 2.98 Å) and 6 Sc at 3.24 Å"}, "lowest_mixture_of_other_formulas": [{"formula": "Sc2Pt3In", "space_group": "P-3m1", "share_of_atoms": 0.75, "formation_energy_eV_per_atom": -1.127, "structure_is_from": "our own calculations"}, {"formula": "ScPt", "space_group": "Cmcm", "share_of_atoms": 0.25, "formation_energy_eV_per_atom": -1.32, "structure_is_from": "OQMD"}], "energy_above_that_mixture_meV_per_atom": 0}, "structure": {"cell": {"a": 4.626, "c": 22.899}, "sites": [["Sc", "3a", 0, 0, 0], ["Sc", "6c", 0, 0, 0.2468], ["Pt", "6c", 0, 0, 0.1183], ["Pt", "6c", 0, 0, 0.37], ["In", "3b", 0, 0, 0.5]], "relaxed_in": "r²SCAN", "before_relaxation": {"source": "a guess, made by putting other elements into another crystal's structure, and relaxing or resizing it with learned potentials", "space_group": "R-3m", "cell": {"a": 4.637, "c": 22.806}, "sites": [["Sc", "3a", 0, 0, 0], ["Sc", "6c", 0, 0, 0.2458], ["Pt", "6c", 0, 0, 0.1181], ["Pt", "6c", 0, 0, 0.3686], ["In", "3b", 0, 0, 0.5]]}}, "notes_on_the_results": {"notes": ["The ScPt in the mixture lies 15 meV per atom below a measured form, which is in space group Pm-3m (COD 1523662).", "Learned potentials relaxed some other structures of this formula and put them higher, and DFT didn't calculate them, so one may still be lower. The nearest is in space group Pmma, and is estimated to lie about 15 meV per atom higher.", "The relaxed crystal is itself among the listed phases, one built by analogy with a form of Sc₃Ir₄In.", "No lower state came from starting with parallel spins."]}, "run_times": {"relaxation_and_ground_state": ["The learned potential PET-MAD, first guess at the structure, which DFT may not use (8 atoms): 9 s on 4 vCPUs (Intel Xeon).", "Our DFT code, r²SCAN single point, 5 runs (8 atoms): from 8 s (64 k-points, spin-polarised) to 20 s (784 k-points) on 4 vCPUs (AMD EPYC), summing to 68 s.", "Our DFT code, r²SCAN relaxation (8 atoms, 256 k-points, 5 steps): 16 s on 4 vCPUs (AMD EPYC).", "Our DFT code, r²SCAN single point with band energies (8 atoms, 392 k-points, bands at 154 k-points): 9 s on 16 vCPUs (AMD EPYC).", "Our DFT code, r²SCAN single point with density of states (8 atoms, 196 k-points, 1,568-point k-mesh for the density of states): 14 s on 4 vCPUs (AMD EPYC).", "Our DFT code, r²SCAN+SOC single point with density of states (8 atoms, 196 k-points, 1,568-point k-mesh for the density of states): 21 s on 16 vCPUs (AMD EPYC).", "Together these used 15 vCPU-minutes."]}}